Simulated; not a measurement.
{"reaction": "[Co(H₂O)₆]²⁺ + C₃H₃N₂⁻ ⇌ [Co(C₃H₄N₂)(OH)(H₂O)₄]⁺ + H₂O", "what": "Binding of C₃H₃N₂⁻, to give Co(II) with 1 × imidazole, at a net charge of +1", "ligand": {"name": "imidazole", "as_a_neutral_molecule": "C₃H₄N₂", "SMILES_without_its_movable_protons,_and_with_its_donors_numbered": "c1c[n-:1]c[n:2]1"}, "about": "An equilibrium in water at 25 °C and infinite dilution, of the sort that decides what wet etches, cleans and polishes dissolve and keep in solution. A complex here has one central atom, and is given in its lowest form found, with whatever number of bound waters that has. Ions and ligands are crossed to fill series, so many of these species would really precipitate, polymerise or react further, or form too slowly to be seen, and none of that is considered.", "series": ["Binding of C₃H₃N₂⁻, to give M(II) with 1 × imidazole, at a net charge of +1", "Binding of L, with a charge of −1, to give Co(II) with 1 × L, at a net charge of +1", "Binding of C₃H₃N₂⁻, to give Co(II) with n × imidazole, at a net charge of +2 − n"], "method": {"solvent": "There are two models of the water, both inside a continuum. The fuller one gives each solute 12 explicit outer waters, beyond any that are bound to its centre. The other has no outer waters. The continuum has no hydrogen bonds, and hydrates small or highly charged ions too weakly, so without outer waters a reaction that neutralises charge is often too favourable by many powers of ten.", "structures": "The learned potential OrbMol-v2, with a cheap continuum and corrections from DFT, searched the number of bound waters, the donors, the protons' places, the shape and the conformation. The lowest forms were then relaxed in B3LYP-D4 by PySCF, in C-PCM water with SMD's radii, with def2-SVP on H to F, def2-TZVP on heavier atoms (less the main groups' f functions), and diffuse functions on N, chalcogens and halogens. They were ranked by their free energy in ωB97M-V, the main method, less 8 kJ/mol for each bound water, which is our estimate of its gain from outer waters. The lowest was given outer waters, as were any close second and any likely form with one or two more bound waters, which may last only among outer ones. The lowest of those was then taken, by that method and the potential's vibrations, or by DFT's own where those were in doubt. It's used in every method. The model with no outer waters uses the form from which that cluster was begun, which needn't be its own lowest. Except under its clusters, a species is described below as it is with no outer waters.", "outer_waters": "The learned potential searched about 250 arrangements of the outer waters on that form, and B3LYP-D4 relaxed the whole of the likeliest cluster in which the solute keeps its protons and ligands. Its vibrations are from one-sided differences of DFT's forces, less the potential's estimate of their anharmonic error. A solute X has the chemical potential of X(H₂O)₁₂, less that of (H₂O)₁₂ at a twelfth of the liquid's concentration. One minimum so stands for the liquid's many arrangements. Bound waters may come off as it relaxes, which leaves more than 12 outer ones, and those further ones are subtracted at water's own chemical potential. The solute's conformation isn't searched again among the waters, so it may keep an inner hydrogen bond that they would really open. A free ligand, or an ion with only water's ligands, usually has the mean of two or three independent searches. Any CCSD(T) value with outer waters is ωB97M-V's, plus what CCSD(T) changes in the reaction without them, in which each proton is for this counted as H₃O⁺ less H₂O. There is none if a species has another form among the waters.", "free_energies": "All methods share the terms for nuclear motion: a rigid rotor with B3LYP-D4's unscaled harmonic vibrations, from differences of its forces, with Grimme's free-rotor entropy for modes under about 100 cm⁻¹. Small imaginary wavenumbers, which waters' nearly free turns often give, count as real. The terms include the spin's multiplicity and the symmetry number, which for a complex and its clusters is that of its donors on the nearest ideal polyhedron, halved if it's chiral and its ligand isn't. A linear complex has the whole molecule's, if that is larger. Other forms, conformers and orbital degeneracy aren't counted. Solutes are at 1 mol/L, and water is the pure liquid.", "energies": "Final energies are single points by PySCF, in the def2-TZVPD basis with density fitting, in SMD's continuum of water at 25 °C, with SMD18's radii for Br and I and at least 2 Å for each metal. Elements past Kr have def2's scalar-relativistic core potentials, and there is no other relativity, no spin–orbit coupling and no counterpoise correction. The second continuum is C-PCM, with 1.2 times the van der Waals radii (1.32 Å for H, and at least 2.4 Å for metals) and no surface tensions. The values in a vacuum are on the same structures. There most ions with two or more negative charges don't bind their last electrons, which only the basis holds in. Open shells are unrestricted. Several fillings of the centre's open shell were tried where its levels lie close.", "water": "With outer waters, a water molecule's chemical potential is the step from (H₂O)₁₂ to (H₂O)₁₃, by the means of about 16 searches of each. Without them, it's that of one molecule in the continuum, at 55.34 mol/L.", "properties": "Charges, spins and Wiberg's bond orders are of ωB97M-V's orbitals in SMD, in intrinsic atomic orbitals that are built on the free atoms' Hartree–Fock orbitals. The frontier levels are that calculation's too, where the lowest empty one is often a diffuse state, and the dipole is about the centre of mass.", "tests": "Of 464 species that were searched again with twice the starts, 13 came out over 14 kJ/mol lower with outer waters, which is 2.5 powers of ten in a constant, and 13 as much higher. The largest fall was 25 kJ/mol. Of 925 searches of outer waters on ions that had several, 1 ended over 25 kJ/mol above their middle one, or the lower of two. Such a stray is left out, but wouldn't be noticed in a complex with a ligand, which nearly always has only one. In 189 reactions with no outer waters, ωB97M-V/def2-QZVPPD was 2.9 kJ/mol from the main method on average (4.2% of their free energies' mean size). In 189 reactions with no outer waters, ωB97M-V by Psi4 was 0.9 kJ/mol from the main method on average (1.3% of their free energies' mean size).", "runs": "The runs below include those on rival forms, whose warnings needn't apply to the forms that are used."}, "results": [{"model": "with 12 outer waters", "equation": "[Co(H₂O)₆]²⁺ + C₃H₃N₂⁻ ⇌ [Co(C₃H₄N₂)(OH)(H₂O)₄]⁺ + H₂O", "known_error": "Against 553 binding constants that were measured, or follow from measured constants, ωB97M-V's values with 12 outer waters were 2.5 powers of ten off on average (50% of their mean size), with a mean error of +1.8. The other methods' average misses were: PBE0-D3(BJ) 3.3, r²SCAN-D4 2.9, CCSD(T) 2.5 (on 131). Between like-charged cases that differ only in the ion or the ligand, the 2741 changes were off by 67% of their measured mean size, and 92% of the 1754 of a power of ten or more had the right sign. Within one oxidation state, the 2708 changes were off by 67% of their measured mean size, and 92% of the 1736 of a power of ten or more had the right sign. The check of ωB97M-V, whose marks were 2 powers of ten, 50% and 85%, was missed. For the 270 with a ligand that we class, like this one, as binding by one donor, the mean error was +0.3, with a standard deviation of 1.9. For the 137 with this case's charges, the mean error was +1.3, with a standard deviation of 2.0. For the 52 with this ion, the mean error was +2.8, with a standard deviation of 2.4. For the 24 with this ligand, the mean error was +1.0, with a standard deviation of 1.2.", "scatter": "Independent searches of one solute's outer waters scatter by about 6 kJ/mol, which here is a standard deviation of about 1.3 in the value.", "log₁₀ K of binding": {"ωB97M-V": 10.4, "PBE0-D3(BJ)": 10.3, "r²SCAN-D4": 11.2}, "agreement": "The 3 methods agree in sign, and span 0.9, or 9% of ωB97M-V's value. They share the structures and the model of the water, whose errors aren't in that spread."}, {"model": "with no outer waters", "equation": "[Co(H₂O)₆]²⁺ + C₃H₃N₂⁻ ⇌ [Co(C₃H₄N₂)(OH)(H₂O)₄]⁺ + H₂O", "known_error": "Against 553 binding constants that were measured, or follow from measured constants, ωB97M-V's values with no outer waters were 9.3 powers of ten off on average (185% of their mean size), with a mean error of +9.3. The other methods' average misses were: PBE0-D3(BJ) 10.0, r²SCAN-D4 10.1, LC-ωPBE-D3(BJ) 10.4, CCSD(T) 9.1 (on 188). Between like-charged cases that differ only in the ion or the ligand, the 2741 changes were off by 121% of their measured mean size, and 93% of the 1754 of a power of ten or more had the right sign. Within one oxidation state, the 2708 changes were off by 120% of their measured mean size, and 93% of the 1736 of a power of ten or more had the right sign. The check of ωB97M-V, whose marks were 2 powers of ten, 50% and 85%, was missed. For the 270 with a ligand that we class, like this one, as binding by one donor, the mean error was +6.9, with a standard deviation of 5.1. For the 137 with this case's charges, the mean error was +7.7, with a standard deviation of 4.2. For the 52 with this ion, the mean error was +7.8, with a standard deviation of 5.1. For the 24 with this ligand, the mean error was +1.2, with a standard deviation of 1.1.", "log₁₀ K of binding": {"ωB97M-V": 11.0, "PBE0-D3(BJ)": 11.6, "r²SCAN-D4": 12.4, "LC-ωPBE-D3(BJ)": 13.1}, "agreement": "The 4 methods agree in sign, and span 2.1, or 19% of ωB97M-V's value. They share the structures and the model of the water, whose errors aren't in that spread.", "in_another_continuum": {"ωB97M-V in C-PCM": 14.1}}], "free_energy's_parts_kJ_per_mol": {"ωB97M-V energy in a vacuum": -920.5, "ωB97M-V SMD solvation": 842.1, "B3LYP-D4 nuclear motion, with spin and symmetry": 15.8, "total with no outer waters": -62.7, "ωB97M-V change to the model with outer waters": 3.1, "total with 12 outer waters": -59.6}, "species": [{"species": "[Co(H₂O)₆]²⁺", "spin": "quartet", "spins_tried": ["quartet"], "ωB97M-V_⟨S²⟩": 3.754, "coordination_number": 6, "shape": "octahedral", "bonds_to_the_centre": [{"donor": "H₂O", "B3LYP-D4_lengths_Å": [2.112, 2.113, 2.113, 2.126, 2.126, 2.126], "ωB97M-V_bond_orders": [0.16, 0.16, 0.16, 0.16, 0.16, 0.16]}], "ωB97M-V_charges_e": {"Co": 1.44, "H₂O, on average": 0.09}, "ωB97M-V_spin_on_the_centre": 2.8, "most_positive_proton": {"on": "O", "ωB97M-V_charge_e": 0.436, "B3LYP-D4_bond_length_Å": 0.971}, "ωB97M-V_levels_eV": {"highest filled": -10.672, "lowest empty": 0.311}, "ωB97M-V_dipole_D": 8.37, "ωB97M-V_SMD_solvation_energy_kJ_per_mol": -928.8, "B3LYP-D4_zero_point_energy_kJ_per_mol": 384.8, "B3LYP-D4_symmetric_stretch_of_the_bonds_to_the_centre_cm⁻¹": 346, "symmetry_number": 24, "searched": {"relaxations by the learned potential": 396, "constitutions ranked by DFT": 13, "forms that DFT began to relax": 12}, "other_forms": [{"form": "[Co(H₂O)₅]²⁺", "spin": "quartet", "shape": "trigonal bipyramidal", "donors": {"H₂O": 5}, "free_energy_above_it_with_no_outer_waters_kJ_per_mol": {"ωB97M-V": 27.5, "PBE0-D3(BJ)": 23.6, "r²SCAN-D4": 29.8, "LC-ωPBE-D3(BJ)": 21.7}}], "its_clusters_with_outer_waters": [{"hydrogen_bonds_given_to_the_outer_waters": 12, "hydrogen_bonds_taken_from_them": 6, "ωB97M-V_charge_on_them_e": 0.52, "B3LYP-D4_bonds_to_the_centre_Å": {"H₂O": [2.138, 2.142, 2.143, 2.153, 2.156, 2.156]}, "ωB97M-V_chemical_potential_less_that_with_no_outer_waters_kJ_per_mol": -12.3}, {"hydrogen_bonds_given_to_the_outer_waters": 12, "hydrogen_bonds_taken_from_them": 3, "ωB97M-V_charge_on_them_e": 0.63, "B3LYP-D4_bonds_to_the_centre_Å": {"H₂O": [2.072, 2.134, 2.137, 2.148, 2.15, 2.172]}, "ωB97M-V_chemical_potential_less_that_with_no_outer_waters_kJ_per_mol": -23.4}, {"hydrogen_bonds_given_to_the_outer_waters": 12, "hydrogen_bonds_taken_from_them": 4, "ωB97M-V_charge_on_them_e": 0.59, "B3LYP-D4_bonds_to_the_centre_Å": {"H₂O": [2.073, 2.13, 2.151, 2.156, 2.162, 2.167]}, "ωB97M-V_chemical_potential_less_that_with_no_outer_waters_kJ_per_mol": -14.9}]}, {"species": "C₃H₃N₂⁻", "spin": "singlet", "ωB97M-V_most_negative_donor's_charge_e": -0.58, "ωB97M-V_levels_eV": {"highest filled": -7.769, "lowest empty": 1.489}, "ωB97M-V_dipole_D": 1.73, "ωB97M-V_SMD_solvation_energy_kJ_per_mol": -265.9, "B3LYP-D4_zero_point_energy_kJ_per_mol": 152.1, "symmetry_number": 2, "searched": {"relaxations by the learned potential": 132, "constitutions ranked by DFT": 1, "forms that DFT began to relax": 1}, "its_clusters_with_outer_waters": [{"hydrogen_bonds_given_to_the_outer_waters": 0, "hydrogen_bonds_taken_from_them": 4, "ωB97M-V_charge_on_them_e": -0.36, "ωB97M-V_chemical_potential_less_that_with_no_outer_waters_kJ_per_mol": 6.2}, {"hydrogen_bonds_given_to_the_outer_waters": 0, "hydrogen_bonds_taken_from_them": 4, "ωB97M-V_charge_on_them_e": -0.37, "ωB97M-V_chemical_potential_less_that_with_no_outer_waters_kJ_per_mol": -1.5}, {"hydrogen_bonds_given_to_the_outer_waters": 0, "hydrogen_bonds_taken_from_them": 4, "ωB97M-V_charge_on_them_e": -0.36, "ωB97M-V_chemical_potential_less_that_with_no_outer_waters_kJ_per_mol": -8.1}]}, {"species": "[Co(C₃H₄N₂)(OH)(H₂O)₄]⁺", "spin": "quartet", "spins_tried": ["quartet"], "ωB97M-V_⟨S²⟩": 3.755, "coordination_number": 6, "shape": "octahedral", "opposite_each_other": ["H₂O and H₂O", "H₂O and H₂O", "OH and ring N of C₃H₄N₂"], "bonds_to_the_centre": [{"donor": "ring N of C₃H₄N₂", "B3LYP-D4_lengths_Å": [2.091], "ωB97M-V_bond_orders": [0.21]}, {"donor": "OH", "B3LYP-D4_lengths_Å": [1.953], "ωB97M-V_bond_orders": [0.33]}, {"donor": "H₂O", "B3LYP-D4_lengths_Å": [2.213, 2.215, 2.233, 2.233], "ωB97M-V_bond_orders": [0.13, 0.12, 0.12, 0.12]}], "ωB97M-V_charges_e": {"Co": 1.39, "C₃H₄N₂": 0.13, "OH": -0.79, "H₂O, on average": 0.07}, "ωB97M-V_spin_on_the_centre": 2.78, "the_ligands'_movable_protons_are_on": {"ring N": 1}, "most_positive_proton": {"on": "O", "ωB97M-V_charge_e": 0.426, "B3LYP-D4_bond_length_Å": 0.971}, "ωB97M-V_levels_eV": {"highest filled": -9.255, "lowest empty": 0.551}, "ωB97M-V_dipole_D": 8.82, "ωB97M-V_SMD_solvation_energy_kJ_per_mol": -321.9, "B3LYP-D4_zero_point_energy_kJ_per_mol": 478.9, "symmetry_number": 4, "searched": {"relaxations by the learned potential": 704, "constitutions ranked by DFT": 52, "forms that DFT began to relax": 21}, "other_forms": [{"form": "[Co(C₃H₄N₂)(OH)(H₂O)₃]⁺", "spin": "quartet", "shape": "trigonal bipyramidal", "donors": {"ring N of C₃H₄N₂": 1, "OH": 1, "H₂O": 3}, "the_ligands'_movable_protons_are_on": {"ring N": 1}, "free_energy_above_it_with_no_outer_waters_kJ_per_mol": {"ωB97M-V": 4.6, "PBE0-D3(BJ)": -1.6, "r²SCAN-D4": 3.8, "LC-ωPBE-D3(BJ)": -3.1}}, {"form": "[Co(C₃H₄N₂)(OH)(H₂O)₂]⁺", "spin": "quartet", "shape": "tetrahedral", "donors": {"ring N of C₃H₄N₂": 1, "H₂O": 2, "OH": 1}, "the_ligands'_movable_protons_are_on": {"ring N": 1}, "free_energy_above_it_with_no_outer_waters_kJ_per_mol": {"ωB97M-V": 1.9, "PBE0-D3(BJ)": -10.3, "r²SCAN-D4": 0.8, "LC-ωPBE-D3(BJ)": -13.6}}], "B3LYP-D4_harmonic_wavenumbers_cm⁻¹": "44 62 78 81 97 103 109 115 125 128 139 146 152 161 171 189 207 213 231 247 258 267 381 394 398 400 454 492 502 504 524 619 661 666 695 766 860 893 933 958 1074 1101 1139 1197 1281 1374 1456 1534 1575 1577 1578 1581 1582 3266 3279 3289 3596 3756 3756 3757 3758 3807 3832 3832 3833 3835", "B3LYP-D4_atoms_Å": "Co 0.000 0.000 0.000; C -0.034 -3.041 0.716; C 0.329 -4.266 0.215; N 0.915 -4.007 -1.005; C 0.896 -2.675 -1.214; N 0.326 -2.057 -0.186; H -0.525 -2.805 1.657; H 0.228 -5.274 0.607; H 1.297 -2.200 -2.107; O -0.242 1.915 0.302; O 2.054 0.289 -0.826; O -2.074 -0.405 0.662; O 0.596 -0.220 2.141; O -0.699 0.088 -2.098; H 1.300 -4.700 -1.645; H 0.067 2.450 -0.442; H 2.721 -0.289 -0.422; H 2.371 1.191 -0.658; H -2.120 -0.946 1.467; H -2.521 0.425 0.894; H 0.859 0.642 2.501; H 1.363 -0.797 2.285; H 0.014 -0.074 -2.736; H -1.040 0.969 -2.322", "its_clusters_with_outer_waters": [{"hydrogen_bonds_given_to_the_outer_waters": 10, "hydrogen_bonds_taken_from_them": 4, "ωB97M-V_charge_on_them_e": 0.21, "B3LYP-D4_bonds_to_the_centre_Å": {"ring N of C₃H₄N₂": [2.1], "OH": [2.014], "H₂O": [2.16, 2.215, 2.241, 2.257]}, "ωB97M-V_chemical_potential_less_that_with_no_outer_waters_kJ_per_mol": -23.9}], "the_first_cluster's_B3LYP-D4_atoms_Å": "Co 0.000 0.000 0.000; C 0.302 -2.966 0.947; C 0.768 -4.186 0.522; N 1.148 -4.008 -0.790; C 0.913 -2.723 -1.121; N 0.399 -2.060 -0.091; H -0.089 -2.682 1.920; H 0.858 -5.145 1.025; H 1.120 -2.309 -2.105; O -0.294 1.992 0.038; O 2.080 0.292 -0.828; O -1.805 -0.460 1.093; O 0.973 0.041 2.018; O -0.954 -0.156 -1.993; H 1.538 -4.732 -1.418; H 0.011 2.399 -0.792; H 2.611 -0.364 -0.328; H 2.450 1.167 -0.537; H -2.092 0.211 1.760; H -2.557 -0.588 0.474; H 1.170 0.983 2.213; H 1.843 -0.391 1.885; H -0.459 -0.598 -2.727; H -1.263 0.693 -2.389; O 1.242 2.788 1.928; H 0.568 2.575 1.186; H 0.882 3.525 2.441; O 2.126 1.000 -3.508; H 1.561 1.788 -3.334; H 2.251 0.630 -2.605; O 0.480 -1.077 -4.128; H 1.096 -0.302 -4.049; H -0.009 -0.932 -4.952; O 0.464 3.065 -2.637; H 0.591 4.002 -2.845; H -0.466 2.857 -2.892; O -2.553 3.023 0.694; H -2.459 3.986 0.729; H -1.640 2.654 0.404; O -4.054 1.996 -1.367; H -3.588 2.391 -0.589; H -3.994 1.026 -1.231; O 2.212 -5.972 -2.564; H 1.605 -6.712 -2.722; H 3.027 -6.392 -2.246; O -2.035 2.124 -3.143; H -2.371 1.971 -4.039; H -2.834 2.153 -2.546; O -2.589 1.453 2.896; H -2.609 2.155 2.197; H -1.849 1.693 3.474; O 3.288 -1.319 1.126; H 4.199 -1.203 1.438; H 3.129 -2.277 1.153; O -3.471 -0.745 -1.082; H -2.610 -0.732 -1.564; H -3.935 -1.547 -1.365; O 3.133 2.677 -0.022; H 2.572 2.849 0.773; H 4.034 2.568 0.318"}], "run_times": ["a search by a learned potential (OrbMol-v2, with a cheap continuum), with single points by B3LYP-D4 in C-PCM water in PySCF, 6 runs (3 to 24 atoms): 18 to 1,153 s each on 8 vCPUs (AMD EPYC).", "relaxation of the likeliest forms by B3LYP-D4 in C-PCM water, in PySCF, 2 runs (22 atoms): 819 to 1,046 s each on 8 vCPUs (AMD EPYC, Intel Xeon).", "a search by a learned potential (OrbMol-v2, with a cheap continuum), with single points and forces by B3LYP-D4 in C-PCM water in PySCF, 3 runs (22 to 24 atoms): 264 to 748 s each on 8 vCPUs (AMD EPYC, Intel Xeon).", "relaxation of the likeliest forms by B3LYP-D4 in C-PCM water, in PySCF, 2 runs (3 to 8 atoms): 17 to 31 s each on 4 vCPUs (AMD EPYC).", "vibrations by B3LYP-D4 in C-PCM water, in PySCF, 2 runs (3 to 8 atoms): 5 to 59 s each on 4 vCPUs (AMD EPYC).", "def2-TZVPD single points in PySCF, in four functionals in SMD water, and in ωB97M-V also in C-PCM and a vacuum, 16 runs (3 to 24 atoms): 11 to 1,272 s each on 4 vCPUs (AMD EPYC, Intel Xeon).", "vibrations by B3LYP-D4 in C-PCM water, in PySCF, 6 runs (16 to 24 atoms): 251 to 1,257 s each on 16 vCPUs (AMD EPYC, Intel Xeon).", "a search of outer waters by a learned potential (OrbMol-v2, with a cheap continuum), 7 runs (44 to 60 atoms): 441 to 1,274 s each on 32 vCPUs (AMD EPYC, Intel Xeon).", "relaxation with outer waters by B3LYP-D4 in C-PCM water, in PySCF, 6 runs (44 to 55 atoms): 346 to 1,806 s each on 16 vCPUs (AMD EPYC, Intel Xeon).", "vibrations with outer waters by B3LYP-D4 in C-PCM water, in PySCF, 16 runs (44 to 60 atoms): 1,259 to 3,104 s each on 32 vCPUs (AMD EPYC, Intel Xeon).", "def2-TZVPD single points in PySCF, in three functionals in SMD water, 6 runs (44 to 55 atoms): 520 to 1,709 s each on 16 vCPUs (AMD EPYC).", "relaxation of the likeliest forms by B3LYP-D4 in C-PCM water, in PySCF, 4 runs (24 atoms): 366 to 2,492 s each on 16 vCPUs (AMD EPYC).", "relaxation with outer waters by B3LYP-D4 in C-PCM water, in PySCF (60 atoms): 2,409 s on 32 vCPUs (Intel Xeon).", "def2-TZVPD single points in PySCF, in three functionals in SMD water (60 atoms): 2,346 s on 32 vCPUs (AMD EPYC)."]}